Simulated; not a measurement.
{"formula": "BaAlGeH", "space_group": "P3m1", "property": "electronic permittivity and Born charges", "method": {"name": "HSE06 perturbation theory, with the ions held, on the structure from r²SCAN", "program": "dft", "known_error": "In our tests of HSE06 on 19 crystals without moments, the electronic permittivity was typically 2% from the measured one, and at worst 35% too low."}, "notes": ["The indices and the reflectance, at normal incidence, hold well below the gap and above the vibrations, and the polarisability is by Clausius and Mossotti's relation. A single permittivity is a mean over directions, and the single index and the reflectance follow from the mean electronic permittivity. The principal indices are listed lowest first, and the birefringence is their spread.", "Tensors have x along a and y in the plane of a and b, and a Born tensor is that of the atom at its site's listed position, with a row for each direction of the field.", "The structure's stability wasn't tested in HSE06."], "caution": "Some of these results are doubtful; see the notes after them.", "structure": {"cell": {"a": 4.345, "c": 5.264}, "sites": [["Ba", "1a", 0, 0, 0], ["Al", "1b", "1/3", "2/3", 0.4603], ["Ge", "1c", "2/3", "1/3", 0.5478], ["H", "1b", "1/3", "2/3", 0.1334]], "relaxed_in": "r²SCAN", "starting_structure": "a measured one, of the deuterated compound, from the Crystallography Open Database"}, "values": {"electronic_permittivity": 11.9, "refractive_index": 3.46, "principal_refractive_indices": [3.165, 3.593, 3.593], "birefringence": 0.429, "reflectance_below_the_gap": 0.304, "electronic_polarisability_Å3_per_formula_unit": 16.1, "electronic_permittivity_tensor": [[12.9, 0, 0], [0, 12.9, 0], [0, 0, 10.0]], "born_charges_e": [{"site": "Ba", "mean": 2.27, "tensor": [[2.02, 0, 0], [0, 2.02, 0], [0, 0, 2.76]]}, {"site": "Al", "mean": 1.85, "tensor": [[2.25, 0, 0], [0, 2.25, 0], [0, 0, 1.06]]}, {"site": "Ge", "mean": -2.61, "tensor": [[-2.86, 0, 0], [0, -2.86, 0], [0, 0, -2.1]]}, {"site": "H", "mean": -1.51, "tensor": [[-1.41, 0, 0], [0, -1.41, 0], [0, 0, -1.72]]}]}, "ground_state": {"method": "r²SCAN", "program": "dft", "energy_above_hull_meV_per_atom": 0, "magnetic_order": "none"}, "notes_on_the_results": {"notes": ["Where the gap without exact exchange is narrow or closed, as it is here, HSE06's electronic permittivity can be far off.", "The remaining notes are on the crystal's structure and ground state.", "At its size, the gap in r²SCAN is typically 20 to 40% too narrow, by our tests, and can be under half the real one."]}, "run_times": {"this_property": ["HSE06 single point (4 atoms, 100 k-points): 9 s on 16 vCPUs (AMD EPYC).", "HSE06 DFPT permittivity and Born charges with their ground state (4 atoms, 100 k-points, 1,152-point k-mesh for the field's response in a reduced basis, 2,560-point k-mesh for the sum of the electric susceptibility, 3×3×3 k-mesh for the exact exchange in that response): 12 min on 16 vCPUs (AMD EPYC).", "Together these used 3.3 vCPU-hours."]}}